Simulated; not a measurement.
{"formula": "MgHfRhIr", "space_group": "F-43m", "property": "surface energy and work function", "of": {"face": "(1 0 0)", "termination": "half a plane of MgHf, with RhIr at 1.59 Å beneath it as cut"}, "method": {"name": "r²SCAN on a slab", "program": "dft", "known_error": "In our r²SCAN tests, work functions were 0.2 eV too low on average and up to 0.7 (37 faces of 16 crystals), and five elements' mean surface energies within 21% of measurement; compounds' are untested."}, "notes": ["The surface stress is rough: in our test on one face of a metal, it went from 0.8 to 1.9 N/m with the mesh and the thickness.", "The cut leaves half of one plane on each side, and a face that ends in a whole plane can have very different values.", "The cut breaks 19.9 Mg–Hf (3.17 Å), 10.0 Hf–Ir (2.75 Å), 10.0 Hf–Rh (2.75 Å), 10.0 Mg–Ir (2.75 Å), 10.0 Mg–Rh (2.75 Å) and 10.0 Rh–Ir (3.17 Å) bonds per nm², for the two new faces together.", "The slab is bare and stoichiometric. A learned potential (PET-OMat) chose its cut and starting positions, from which r²SCAN relaxed it. A reconstruction may have been missed, and no other thickness was tried.", "The values leave out spin–orbit coupling."], "structure": {"cell": {"a": 6.34}, "sites": [["Mg", "4a", 0, 0, 0], ["Hf", "4b", 0.5, 0.5, 0.5], ["Rh", "4c", 0.25, 0.25, 0.25], ["Ir", "4d", 0.75, 0.75, 0.75]], "relaxed_in": "r²SCAN", "starting_structure": "a calculated one from the Open Quantum Materials Database", "slab": {"atoms": 40, "thickness_A": 15.8, "surface_cell": {"a": 6.34, "b": 6.34, "gamma": 90.0}}}, "values": {"surface_energy_J_per_m2": 2.68, "work_function_eV": 3.4, "tensile_surface_stress_averaged_over_directions_N_per_m": 3.6, "outer_atoms_move_out_from_slab_middle_A": {"Mg": 0.03, "Hf": -0.3}}, "ground_state": {"method": "r²SCAN", "program": "dft", "energy_above_hull_meV_per_atom": 0, "magnetic_order": "none"}, "notes_on_the_results": {"notes": ["Another cut of this face gives 2.72 J/m², as the mean of its two sides.", "Another cut of this face gives 2.51 J/m²."]}, "run_times": {"this_property": ["The learned potential PET-OMat, first guess at the structure, which DFT may not use (4 atoms): 7 s on 4 vCPUs (Intel Xeon).", "The learned potential PET-OMat, screening and relaxations of candidate slabs, 3 runs (at most 112 atoms): from 20 s (1 face) to 76 s (8 faces) on 16 vCPUs, summing to 2.0 min.", "r²SCAN relaxation in a fixed cell, 6 runs (cell with vacuum): from 16 s (16 atoms, 81 k-points, 4 steps) to 97 s (32 atoms, 45 k-points, 6 steps) on 16 vCPUs (AMD EPYC), summing to 5.8 min.", "r²SCAN single point, 7 runs: from 12 s (16 atoms, 169 k-points, cell with vacuum) to 90 s (32 atoms, 91 k-points, cell with vacuum) on 16 vCPUs (AMD EPYC), summing to 7.1 min.", "r²SCAN single point, 4 runs: from 33 s (4 atoms, 3,042 k-points) to 1.7 min (8 atoms, 1,701 k-points) on 4 vCPUs (AMD EPYC), summing to 4.0 min.", "Together these used 4.2 vCPU-hours.", "These runs were for 6 cuts of its faces together."]}}